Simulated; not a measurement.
{"formula": "BiInS3", "space_group": "P2_1/m", "property": "point defect", "of": {"defect": "F on S's site", "site": ["S", "2e", 0.4269, 0.25, 0.1474]}, "method": {"name": "HSE06 supercell at one k-point, with the atoms held where r²SCAN+rVV10 left them after a search in PBEsol, and corrected for its size", "program": "VASP 6.6.1, with our DFT code for the band gap and the permittivities, and pydefect 0.10.1 for the correction", "known_error": "Twenty donors' levels were 0.13 eV from measured ones on average, but the eight deeper than 0.1 eV were 0.3 off and the worst 1.2."}, "notes": ["Charges from +1 to −1 were calculated, in a supercell of 50 atoms whose images lie 10.2 Å apart. There, at one mean-value k-point, away from Γ, VASP relaxed 13 defect structures with PBEsol, and then, with r²SCAN+rVV10, the best at each charge that the defect held. A relaxation stops, often at its first step in the second functional, once it is predicted to gain under 4 meV more in the first or 8 meV in the second, and that gain is counted. One that runs out of steps may have up to 50 meV left. The size correction (after Kumagai and Oba) uses a static permittivity of 14 to 48 by axis. Of three sites it is on the one that is lowest at a charge of +1, by 0.05 and 0.10 eV in PBEsol. Its other charges were started only there, and on another site its levels may differ.", "Only the nearest neighbours are listed, so longer bonds may be left out.", "A shallow level's depth isn't the hybrid's own, since the model takes its mass and permittivity from the study in r²SCAN.", "The remaining notes are on the crystal's structure and ground state.", "Without spin–orbit coupling, the gap in r²SCAN+rVV10 of a compound of Pb, Bi or Po can be far wider than the real one, as it is in PbTe and Bi₂Te₃.", "With spin–orbit coupling a gap in r²SCAN+rVV10 is usually too narrow, so it needn't be nearer the real one than the gap without."], "caution": "The crystal's structure or ground state is in some doubt; see the notes after the results.", "values": {"host_band_gap_eV": 1.97, "stable_charges": [1, 0], "further_charges_may_be_stable": true, "transition_levels": [{"charges": "+1/0", "above_valence_band_eV": 1.97, "below_conduction_band_eV": 0.0, "kind": "shallow donor"}]}, "structure": {"cell": {"a": 6.535, "b": 3.887, "c": 9.791, "beta": 92.66}, "sites": [["Bi", "2e", 0.1092, 0.25, 0.3512], ["In", "2e", 0.7436, 0.25, 0.9946], ["S", "2e", 0.0713, 0.25, 0.851], ["S", "2e", 0.4269, 0.25, 0.1474], ["S", "2e", 0.748, 0.25, 0.4799]], "relaxed_in": "r²SCAN+rVV10", "starting_structure": "a calculated one from the Materials Project"}, "ground_state": {"method": "r²SCAN+rVV10", "program": "our DFT code", "energy_above_hull_meV_per_atom": 29, "magnetic_order": "none"}, "notes_on_the_results": {"notes": ["VASP then ran HSE06 on two of the defect's structures and on the perfect cell, with the atoms held. Those are the states that were stable in r²SCAN or might become so, and the hybrid hasn't tested any other charge. The valence-band top is the perfect cell's highest level, moved by r²SCAN's step from its k-point to the true top, and the gap of 2.0 eV is HSE06's by our DFT code. These values leave out spin–orbit coupling, which narrows the ground state's gap by 0.50 eV.", "As the Fermi level rises through the gap, the defect's charge goes from +1 to 0. (+1/0) is shallow: no deeper state of its electron was found, and a hydrogen-like model with a calculated band mass of 0.32 free-electron masses binds it by under 0.01 eV. No negative state was found to be stable in the gap (but no starting structure put a second electron into the first one's distortion).", "Counting from the valence-band top, the study from r²SCAN+rVV10's energies, in the same gap, has (+1/0) at 1.91 eV. That study's energy at a charge of 0 isn't plain r²SCAN's, whose self-interaction tends to spread a carrier. The trapped electron's energy is taken from its orbital, as calculated in the same structure without that carrier.", "At a charge of +1, it has 3 In at 2.37 to 2.48 Å and 1 Bi at 3.14 Å, where S had 3 In at 2.61 Å and 1 Bi at 2.95 Å, and lies 0.5 Å off the site.", "The remaining notes are on the crystal's structure and ground state.", "The crystal lies 29 meV per atom above another structure of this formula, one built by analogy with a form of InSbS₃, in space group Pnma."]}, "run_times": {"this_property": ["Our DFT code, r²SCAN single point, 2 runs (10 atoms): 7 s (36 k-points) and 39 s (150 k-points) on 4 vCPUs.", "Our DFT code, r²SCAN single point with band energies (10 atoms, 36 k-points, bands at 102 k-points): 7 s on 16 vCPUs (Intel Xeon).", "Our DFT code, r²SCAN single point with band energies, 4 runs (10 atoms): from 8 s (72 k-points, bands at 4 k-points) to 15 s (36 k-points, bands at 46 k-points) on 4 vCPUs (Intel Xeon), summing to 48 s.", "Our DFT code, HSE06 single point with band energies (10 atoms, 36 k-points, bands at 5 k-points): 73 s on 16 vCPUs (AMD EPYC).", "Our DFT code, r²SCAN DFPT Γ-point phonons, permittivity and Born charges with their ground state (10 atoms, 60 k-points, further k-points of its own for the field's response): 84 s on 4 vCPUs (AMD EPYC 9R45).", "pydefect, finite-size charge corrections, 20 runs: 2 to 4 s each on 4 vCPUs (AMD EPYC), summing to 53 s.", "Its runs, timed or not, include those on the perfect crystal, and the semilocal search for the defect's structures."]}}